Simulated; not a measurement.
{"material": "Sr on AlSb(001)", "family": "semiconductors under one contact", "design": {"semiconductor": "AlSb", "face": "(001)", "contact": "Sr"}, "name": "Sr on AlSb(001)", "semiconductor": "AlSb", "semiconductor_face": "(001)", "contact": "Sr", "contact_structure": "fcc", "contact_space_group": "Fm-3m", "spin": "none, so any magnetic order is left out", "terminating_element": null, "segregated_element": null, "method": "Periodic cells of alternating semiconductor and contact, each with two interfaces and its own orientation of the contact, which takes the strain. The learned potential PET-MAD chose each cell's endings and arrangement. Our DFT code then relaxed all but the semiconductor's middle in r²SCAN (PAW, 480 eV). A barrier joins r²SCAN's Fermi level to the bulk's HSE06 band edges through the electrostatic potential in that middle, with spin–orbit coupling in the valence edge. It and the interface energy are means of the cell's two interfaces. The interface energy is against the bulk semiconductor and the strained contact, whose strain energy is the learned potential's, at the chemical potentials given, and against the pure element for any added atoms. A relaxation has settled once its forces are under 0.12 eV/Å and the next step promises under 0.03 eV, or once they are under 0.35 eV/Å and two steps have gained under 0.03 eV.", "check_against_measurements": {"summary": "The calculated electron barriers were compared with 84 published values, for cleanly laid metals and a few silicides on 16 semiconductors, and their difference between two semiconductors under one contact was 0.42 eV off (root mean square), or 0.38 eV without two partly finished cases. Diamond, SiC, GaN and ZnO were then set aside, as their barriers had been 0.6 to 1.2 eV off in separate checks of changing the contact, and on the other eleven it was 0.30 eV off, against 0.58 eV for predicting none, with barriers that were 0.16 eV too low on average, and nearly 0.4 eV on ZnS, ZnTe and CdTe. The difference between two contacts on one III–V crystal was worse than predicting none, and so was that between two nitrides or other such compounds on Si or Ge. On Ge, counting a later comparison, six of the seven contacts that were calculated under 0.35 eV measure 0.49 to 0.60. The ordered alloys, InAs, GaSb, AlSb, AlP, BP, BAs, BeTe, CdSe, the polar faces of CdS, compound contacts on any of these but Si and Ge, hole barriers, interface energies and the effect of changing the face are unchecked.", "properties": {"electron barrier": {"bar": "missed, with an error in a change of 0.42 eV, against a bar of 0.40 and 1.50 for predicting no change, once two partly finished cases are counted", "least_change_taken_as_resolved": "0.45 eV"}}, "failed": {"a barrier's change between two contacts on one III–V crystal": "an error in a change of 0.22 eV, against a bar of 0.40 and 0.17 for predicting no change", "a barrier's change between two nitrides or other such compounds on Si or Ge": "an error in a change of 0.36 eV, against a bar of 0.40 and 0.26 for predicting no change"}}, "notes": ["every interface is clean and at 0 K; the search lets the outer 3 to 4 Å of each crystal mix, which for a reactive metal can take up most or all of the contact, as that may be only 11 Å thick", "the search is short and can miss the lowest arrangement, and the barriers have no image lowering or band bending", "the k-mesh is shifted to leave out the zone's centre, so states at a band's very edge aren't sampled; a negative barrier means that the Fermi level lies in the band, and its size is rough", "VASP supplied the band edges' small steps from the k-mesh to the true extrema, and the spin–orbit shift"], "caution": "Some of these results are doubtful; see the notes after them.", "electron_barrier_eV": 0.35, "hole_barrier_eV": 1.22, "hse06_band_gap_eV": 1.57, "interface_energy_J_per_m2": -3.04, "values_are": "means over the cells", "cells_without_a_result": 0, "barrier_standard_error_eV": 0.14, "barrier_standard_error_is": "from the 0.14 eV by which such a contact's cells usually scatter", "chemical_potentials_against_the_elements_eV": {"Al": -0.27, "Sb": -0.27, "Sr": 0.0}, "cells": [{"contact_face": "(100)", "contact_strains_percent": [1.3, 1.3], "area_angstrom2": 38.2, "formula": "Al14Sb20Sr10", "electron_barrier_eV": 0.35, "hole_barrier_eV": 1.22, "interface_energy_J_per_m2": -3.04, "rough_electron_barriers_at_the_semiconductors_upper_and_lower_faces_from_the_field_in_its_middle_eV": [0.46, 0.24], "k_mesh": [4, 4, 1], "largest_force_eV_per_angstrom": 0.071, "relaxation_settled": true, "thickest_mixed_layer_angstrom": 5.7, "contact_atoms": 10, "contact_atoms_over_3.6_angstrom_from_the_semiconductors": 0, "structure_from_the_learned_potential": {"lattice_angstrom": [[4.37, 4.37, 0.0], [-4.37, 4.37, 0.0], [-2.209, -4.289, 38.053]], "species": ["Sb", "Sb", "Sr", "Sr", "Sr", "Sr", "Sb", "Sb", "Al", "Al", "Sb", "Sb", "Al", "Al", "Sb", "Sb", "Al", "Al", "Sb", "Sb", "Al", "Al", "Sb", "Sb", "Al", "Al", "Sb", "Sb", "Al", "Al", "Sb", "Sb", "Al", "Al", "Sb", "Sb", "Sr", "Sr", "Sb", "Sr", "Sr", "Sb", "Sr", "Sr"], "cartesian_positions_angstrom": [[-0.002, 2.43, -15.494], [-0.008, 6.56, -14.576], [2.198, 4.357, -13.701], [-2.206, 4.355, -13.713], [-0.004, 6.552, -11.125], [-0.003, 2.193, -10.964], [2.185, 4.373, -10.206], [-2.191, 4.372, -10.209], [-0.003, 4.385, -8.479], [0.0, 8.725, -8.478], [0.0, 2.185, -6.983], [0.0, 6.555, -6.968], [-2.185, 2.185, -5.408], [2.185, 2.185, -5.408], [-2.185, 4.37, -3.863], [2.185, 4.37, -3.863], [0.0, 0.0, -2.318], [0.0, 4.37, -2.318], [0.0, 2.185, -0.772], [0.0, 6.555, -0.772], [2.185, 6.555, 0.772], [2.185, 2.185, 0.772], [-2.185, 4.37, 2.318], [2.185, 4.37, 2.318], [0.0, 0.0, 3.863], [0.0, 4.37, 3.863], [0.0, 2.185, 5.408], [0.0, 6.555, 5.408], [-2.187, 2.183, 6.957], [2.184, 2.184, 6.943], [-2.184, 4.381, 8.5], [2.186, 4.355, 8.5], [4.372, 4.372, 10.032], [-0.001, 4.37, 10.032], [-0.065, 2.185, 11.697], [0.064, 6.556, 11.689], [-2.184, 4.506, 12.859], [2.186, 4.253, 12.832], [-2.168, 6.744, 15.78], [-0.004, 8.956, 16.985], [0.031, 4.58, 16.974], [2.188, 6.883, 18.734], [-0.234, 0.84, 20.978], [0.154, 5.213, 20.944]]}, "structure_relaxed_in_r2scan": {"lattice_angstrom": [[4.37, 4.37, 0.0], [-4.37, 4.37, 0.0], [-2.194, -4.549, 38.546]], "species": ["Sb", "Sb", "Sr", "Sr", "Sr", "Sr", "Sb", "Sb", "Al", "Al", "Sb", "Sb", "Al", "Al", "Sb", "Sb", "Al", "Al", "Sb", "Sb", "Al", "Al", "Sb", "Sb", "Al", "Al", "Sb", "Sb", "Al", "Al", "Sb", "Sb", "Al", "Al", "Sb", "Sb", "Sr", "Sr", "Sb", "Sr", "Sr", "Sb", "Sr", "Sr"], "cartesian_positions_angstrom": [[-0.002, 3.036, -16.522], [-0.003, 6.701, -14.652], [1.953, 4.208, -13.9], [-1.96, 4.21, -13.901], [-0.001, 6.534, -11.232], [-0.0, 2.103, -10.906], [2.168, 4.317, -10.086], [-2.169, 4.317, -10.086], [-0.001, 4.344, -8.444], [-0.001, 8.713, -8.438], [-0.0, 2.163, -6.924], [-0.0, 6.532, -6.931], [-2.185, 2.185, -5.408], [2.185, 2.185, -5.408], [-2.185, 4.37, -3.863], [2.185, 4.37, -3.863], [0.0, 0.0, -2.318], [0.0, 4.37, -2.318], [0.0, 2.185, -0.772], [0.0, 6.555, -0.772], [2.185, 6.555, 0.772], [2.185, 2.185, 0.772], [-2.185, 4.37, 2.318], [2.185, 4.37, 2.318], [0.0, 0.0, 3.863], [0.0, 4.37, 3.863], [0.0, 2.185, 5.408], [0.0, 6.555, 5.408], [-2.185, 2.189, 6.952], [2.185, 2.19, 6.932], [-2.185, 4.391, 8.473], [2.185, 4.36, 8.474], [4.371, 4.381, 10.0], [-0.002, 4.381, 10.0], [-0.078, 2.197, 11.608], [0.077, 6.567, 11.608], [-2.186, 4.556, 12.888], [2.184, 4.221, 12.861], [-2.186, 6.624, 15.688], [-0.026, 8.82, 17.073], [0.021, 4.449, 17.072], [2.18, 6.735, 18.58], [-0.318, 1.109, 21.111], [0.294, 5.479, 21.106]]}}], "notes_on_the_results": {"notes": ["in cell 1 the two interfaces together are rich in the semiconductor's anions, as the search could choose among a face's endings and add atoms; a real contact with fewer to draw on could have another barrier", "in cell 1 none of the contact's atoms is clear of the semiconductor's, so the Fermi level is the reacted layer's, which needn't be a metal", "the chemical potentials given are in the middle of the range that the two crystals allow; the search could add or remove atoms at those, as if from a reservoir, and the interface energy includes what that gained; had the two crystals been their only source, with pure elements left over, the same cells would give about −2.7 J/m², or less if those elements reacted in turn", "in its cell the two crystals have mixed, so the interface isn't abrupt: the barrier there is that of the mixed layer found, and not of the contact's own crystal and face, and the interface energy includes the heat of that reaction, as far as this thin cell and short search let it go"]}, "run_times": ["structure search with the learned potential PET-MAD (44 atoms): 277 s on 16 vCPUs (AMD EPYC).", "r²SCAN relaxation in our DFT code (44 atoms): 45 s on 16 vCPUs (AMD EPYC).", "r²SCAN single point in our DFT code (44 atoms): 187 s on 16 vCPUs (Intel Xeon)."]}